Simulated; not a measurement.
{"formula": "BaNi3Al2", "space_group": "P6/mmm", "property": "optical response and colour of a metal", "method": {"name": "r²SCAN", "program": "dft", "known_error": "In our tests on 21 metals, its reflectance near 633 nm missed the measured one by 4 percentage points in the median, but by 19 to 28 in copper, TiN and AuAl₂, and in an earlier test by 38 in VN."}, "notes": ["The spectrum is that of independent particles, without local fields or spin–orbit coupling. The free electrons' damping isn't calculated, but taken as 0.1 eV. The transitions between bands are smeared by 0.1 eV, and their lifetimes, which would smooth peaks and dips, are left out.", "A reflectance is a flat surface's at normal incidence, and the colour is that of its mirror reflection in daylight. They and ε are means over polarisations. The film is free-standing and has that mean ε, and the sunlight is AM1.5G. The sphere is far smaller than the wavelength, and a value for a range is a mean over photon energy. The dip is the lowest clear local minimum from 390 to 750 nm, and its place is only rough.", "The lowest plasmon is taken as the first energy at which ε₁ rises through zero with an ε₂ under 2, or under 5 if that zero is sharp. The strongest peak of energy loss can lie far higher. Over 8 eV ε₁ often grazes zero, so the plasmon can be many eV wide, and another zero could have counted. Its energy hasn't been tested against measurement."], "structure": {"cell": {"a": 5.536, "c": 3.753}, "sites": [["Ba", "1a", 0, 0, 0], ["Ni", "3g", 0.5, 0, 0.5], ["Al", "2c", "1/3", "2/3", 0]], "relaxed_in": "r²SCAN", "starting_structure": "a guess, made by putting other elements into a known structure and scaling its cell"}, "values": {"unscreened_plasma_energy_of_free_electrons_eV": 4.37, "least_unscreened_plasma_energy_over_polarisations_eV": 2.62, "polarisation_of_plasmon_and_onset": "along c", "lowest_plasmon_eV": 11.09, "interband_onset_eV": null, "reflectance_percent": {"450 nm": 39, "550 nm": 49, "633 nm": 63, "650 nm": 65}, "permittivity_at_633_nm": {"ε1": -7.3, "ε2": 9.2}, "dip_in_reflectance": {"wavelength_nm": 440, "reflectance_percent": 38}, "interband_ε2": {"0.5 eV": 52, "0.75 eV": 52, "1 eV": 46, "1.25 eV": 25, "1.5 eV": 21, "2 eV": 8.5, "3 eV": 11, "5 eV": 6.7}, "plasmonic_quality_−ε1/ε2_at_633_nm": 0.79, "colour_CIELAB": {"L*": 76, "a*": 6, "b*": 12, "C*": 14}, "sunlight_absorbed_by_an_opaque_piece_percent": 38, "daylight_through_a_10_nm_film_percent": 45, "width_of_hyperbolic_range_eV": 0.0, "absorption_of_a_small_sphere_in_water_um2_per_um3": {"400 to 700 nm": 24, "700 to 1350 nm": 4.2}, "mean_interband_ε2_from_800_to_2500_nm": 40}, "ground_state": {"method": "r²SCAN", "program": "dft", "energy_above_hull_meV_per_atom": 217, "magnetic_order": "none"}, "notes_on_the_results": {"notes": ["The free electrons' plasma energy is 4.37 eV (2.6 across c and 6.6 along c). The plasmon is given for light polarised along c, where the crystal conducts best. That polarisation's ε₁ first rises through zero at 3.03 eV, but with an ε₂ of 6.7 that is too damped to count as a plasmon. The lowest zero that is sharp, or has little loss, is the plasmon at 11.09 eV.", "Up to 8 eV, the mean ε₂ of the transitions between bands has local peaks of 64 at 0.8 eV, 12 at 3.4 eV and 7.5 at 5.2 eV. For light polarised along c, the ε₂ of the transitions between bands is already over 1 at 0.3 eV, the lowest energy that is looked at, so no onset is given. A clear window, in which it stays under 1 just above the plasmon, is looked for only where the plasmon lies under 5 eV.", "At 633 nm, by axis, ε is −4.4 + 11i across c and −13 + 6.2i along c. Depending on the polarisation, it reflects 54% across c and 80% along c, a contrast of 27 points by the unrounded values.", "Between 0.5 and 5 eV, a small sphere of it in water absorbs with its most prominent peak at 4.54 eV, where its cross-section for each volume is 76 μm² per μm³ and ε is −2.7 + 4.6i for the polarisation that absorbs most. The sphere's plasmon needs ε₁ near −3.5 and a small ε₂.", "From 2.23 eV to 3.02 eV, ε₁ is negative for one polarisation and positive for another, and that is the widest of several such stretches. But to count as hyperbolic it has to be larger in size than ε₂ in both, and no such range is 0.05 eV wide. Within that stretch it comes nearest at 2.73 eV, where ε is 3.3 + 9.3i across c and −2.4 + 6.5i along c."]}, "run_times": {"this_property": ["r²SCAN single point with independent-particle optics (6 atoms, 768 k-points, 89 bands, k·p interpolation between the k-points): 44 s on 4 vCPUs (AMD EPYC)."]}}